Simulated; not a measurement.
{"formula": "TiPdCu2Zn", "space_group": "P2_1/m", "property": "orbital make-up of the electronic states", "method": {"name": "r²SCAN, with Löwdin's projections of the states", "program": "our DFT code", "known_error": "In our tests on 61 crystals, our DFT code and VASP agreed within 0.05 eV on a centre and 1 point on a share nine times in ten, but another choice of orbitals often changes a share by 10 to 60% of itself, and typically moves a centre by 0.1 eV, or by 0.3 for an early metal's d and 0.7 for a metal's p."}, "notes": ["Our DFT code projects the states on free atoms' orbitals, made orthogonal by Löwdin's method, and our own script averages over energy, so counts and shares are approximate.", "A shell's centre is the mean energy of the middle 80% of its filled states, over all its element's atoms, and its marks are the means around their 10% and 90% points. Its count includes its share of the bonds, so a formally empty shell has one too.", "In our tests against measurement (in arXiv:1505.05245 and arXiv:2007.11150), r²SCAN put the d states of Zn and Cd 1.6 to 3.2 eV too high.", "Energies are from the Fermi level, and states are counted down to −12 eV, or −17 for Ti 3d and Zn 3d. A shell may have gaps between its marks, so its centre is a mean and needn't be a level. Weight in a distant band can pull a mark far out, and the centre too.", "Densities of states are of both spins, and are converged to about 5%, except beside narrow peaks and in dips. Those at the Fermi level are averaged over about 0.1 eV, so beside a steep edge they take in its tail.", "The rest of the states lies in shells that aren't named, such as most elements' outer s, or in no orbital, as between the atoms. Most metals' empty p shells aren't projected on, so their neighbours' counts and shares take in part of that weight."], "caution": "The crystal's structure or ground state is in some doubt; see the notes after the results.", "structure": {"cell": {"a": 5.786, "b": 3.84, "c": 6.068, "beta": 92.71}, "sites": [["Ti", "2e", 0.2375, 0.25, 0.2663], ["Pd", "2e", 0.0523, 0.25, 0.8426], ["Cu", "2e", 0.4571, 0.25, 0.6511], ["Cu", "2e", 0.8344, 0.25, 0.4464], ["Zn", "2e", 0.6494, 0.25, 0.0523]], "relaxed_in": "r²SCAN", "starting_structure": "a calculated one from the Alexandria database"}, "values": {"filled_shells": {"Ti 3d": {"electrons_per_atom": 3.0, "centre_eV": -2.34, "lower_mark_eV": -5.3, "upper_mark_eV": -0.3}, "Pd 4d": {"electrons_per_atom": 9.3, "centre_eV": -3.87, "lower_mark_eV": -5.5, "upper_mark_eV": -2.1}, "Cu 3d": {"electrons_per_atom": 9.7, "centre_eV": -3.49, "lower_mark_eV": -4.7, "upper_mark_eV": -2.4}, "Zn 3d": {"electrons_per_atom": 10.0, "centre_eV": -7.77, "lower_mark_eV": -8.1, "upper_mark_eV": -7.2}}, "states_at_the_fermi_level_per_eV_per_atom": 0.51, "mean_states_per_eV_per_atom_in_ranges_from_the_fermi_level": {"−1.5 to 0 eV": 0.41, "−0.3 to 0 eV": 0.36, "0 to 0.3 eV": 0.63, "0 to 1.5 eV": 0.84}, "shares_at_the_fermi_level_percent": {"Ti 3d": 57, "Cu 3d": 9, "Pd 4d": 7, "Zn 3d": 1, "the rest": 27}, "states_at_the_fermi_level_per_eV_per_atom_of_its_element": {"Ti 3d": 1.46, "Pd 4d": 0.17, "Cu 3d": 0.11, "Zn 3d": 0.016}}, "ground_state": {"method": "r²SCAN", "program": "our DFT code", "energy_above_hull_meV_per_atom": 65, "magnetic_order": "ferromagnetic", "kind_of_order_is_decided_in_this_method": false}, "notes_on_the_results": {"notes": ["Within 1.5 eV of the Fermi level the density of states, per eV and atom and averaged over about 0.1 eV, is highest (1.06) at +0.95 eV. Within 1.5 eV of the Fermi level it is lowest (0.25) at −0.30 eV.", "The remaining notes are on the crystal's structure and ground state.", "The magnetic order is undecided, since the lowest states are too close to rank with confidence. DFT often gives a metal weak moments that the real one lacks, so this one's may not be real."]}, "run_times": {"this_property": ["Our DFT code, r²SCAN single point with density of states (10 atoms, 324 k-points, 2,244-point k-mesh for the density of states, spin-polarised): 84 s on 16 vCPUs (AMD EPYC)."]}}